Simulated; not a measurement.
{"material": "amorphous Sc₀.₈Ga₀.₂O₁.₅ on GaN", "family": "amorphous insulators on GaN and silicon carbide", "design": {"channel": "GaN", "host": "Sc", "guest": "Ga", "share": 0.2, "nitrogen": 0}, "what": "one periodic stack of amorphous Sc₀.₈Ga₀.₂O₁.₅ and GaN(0001), with two interfaces", "formula": "Ga129Sc37H18N120O78", "method": "Quenched from the melt with the learned potential PET-MAD, and partly relaxed in r²SCAN with the channel's inner planes held. The barriers use this stack's line-up, HSE06 edges for the channel, and dielectric-dependent PBE0 edges for the vibrating glass. The channel is two mirrored halves, whose backs are capped with hydrogen and face each other across a gap.", "check_against_measurements": {"summary": "Barriers for holes were compared with 18 photoemission values from three groups, mostly of simple oxides on GaN. A change of insulator within one group's values was 0.63 eV off, against 1.03 eV for predicting no change, but among the metal oxides alone it was hardly better than predicting no change. Barriers for electrons failed the same check (1.6 eV off, no better than no change), and oxynitrides, the interface's own dipole and the other properties are unchecked.", "properties": {"barrier for holes": {"bar": "missed, with an error in a change of 0.63 eV, where 0.5 was allowed and predicting no change gives 1.03", "least_change_taken_as_resolved": "0.65 eV"}}, "failed": {"barrier for electrons": "an error in a change of 1.63 eV, against a bar of 0.50 and 1.60 for predicting no change"}}, "known_limit": "Against 12 measured cases on GaN and SiC, ten of this method's conduction edges were within about 0.8 eV, as often high as low. MgO's was about 3 eV too low, and that of an oxide of Al and Ti 1.5 eV too high. So a change in the barrier for electrons between insulators was no better than predicting none.", "caveats": ["By our own rule, a cell is partly crystallised if its cations' strongest Bragg peak is over half a perfect crystal's. Glassy ones have 0.15 to 0.4 of it, and some lie between.", "The hybrid's gaps of these glasses can miss those of real films by about 2 eV either way. Silica's is 9.9 eV against a measured 8.9 (Afanas'ev and Stesmans, 2000), and MgO's barriers on GaN are 2.3 eV for holes and 0.1 for electrons, against a measured 1.2 and 2.8 (Supardan and colleagues, 2019)."], "quench_ps": 13.8, "partly_crystallised": false, "strongest_bragg_peak_of_the_cations": 0.342, "barriers_ev": {"electrons": 1.062, "holes": 1.559}, "r2scan_gap_at_one_k_point_ev": 2.369, "largest_force_left_ev_angstrom": 0.102, "structure_from_learned_potential": {"lattice_angstrom": [[9.567, 5.524, 0.0], [-9.567, 5.524, 0.0], [0.0, 0.0, 46.794]], "sites_fractional": [["Ga", 0.9991, 0.4988, 0.5993], ["Ga", 0.1643, 0.8315, 0.5995], ["Ga", 0.9982, 0.999, 0.5999], ["Ga", 0.1635, 0.3311, 0.5993], ["Ga", 0.3294, 0.6622, 0.6023], ["Ga", 0.3321, 0.1646, 0.6009], ["Ga", 0.4957, 0.4951, 0.5999], ["Ga", 0.6633, 0.8309, 0.5981], ["Ga", 0.4995, 0.9979, 0.5989], ["Ga", 0.6646, 0.331, 0.5997], ["Ga", 0.8313, 0.6659, 0.599], ["Ga", 0.8307, 0.1643, 0.5965], ["N", 0.1674, 0.6668, 0.5862], ["N", 0.3329, 0.9995, 0.5862], ["N", 0.1663, 0.1654, 0.5863], ["N", 0.3303, 0.4983, 0.5868], ["N", 0.4945, 0.828, 0.5859], ["N", 0.4968, 0.3299, 0.5862], ["N", 0.662, 0.6626, 0.5858], ["N", 0.8324, 0.9959, 0.5849], ["N", 0.6636, 0.1651, 0.5854], ["N", 0.83, 0.4983, 0.5854], ["N", 0.9987, 0.8332, 0.5862], ["N", 0.9989, 0.3317, 0.5851], ["Ga", 0.1674, 0.6669, 0.5446], ["Ga", 0.3333, 0.0003, 0.5444], ["Ga", 0.167, 0.1666, 0.5445], ["Ga", 0.3331, 0.5004, 0.5446], ["Ga", 0.4985, 0.832, 0.5443], ["Ga", 0.4995, 0.3328, 0.5445], ["Ga", 0.666, 0.6658, 0.5441], ["Ga", 0.8336, 0.999, 0.5436], ["Ga", 0.6658, 0.1667, 0.5438], ["Ga", 0.8329, 0.4997, 0.5442], ["Ga", 0.9999, 0.8334, 0.5443], ["Ga", 0.0005, 0.3338, 0.5438], ["N", 0.0, 0.5, 0.5304], ["N", 0.1667, 0.8333, 0.5304], ["N", 0.0, 0.0, 0.5304], ["N", 0.1667, 0.3333, 0.5304], ["N", 0.3333, 0.6667, 0.5304], ["N", 0.3333, 0.1667, 0.5304], ["N", 0.5, 0.5, 0.5304], ["N", 0.6667, 0.8333, 0.5304], ["N", 0.5, 0.0, 0.5304], ["N", 0.6667, 0.3333, 0.5304], ["N", 0.8333, 0.6667, 0.5304], ["N", 0.8333, 0.1667, 0.5304], ["Ga", 0.0, 0.5, 0.4886], ["Ga", 0.1667, 0.8333, 0.4886], ["Ga", 0.0, 0.0, 0.4886], ["Ga", 0.1667, 0.3333, 0.4886], ["Ga", 0.3333, 0.6667, 0.4886], ["Ga", 0.3333, 0.1667, 0.4886], ["Ga", 0.5, 0.5, 0.4886], ["Ga", 0.6667, 0.8333, 0.4886], ["Ga", 0.5, 0.0, 0.4886], ["Ga", 0.6667, 0.3333, 0.4886], ["Ga", 0.8333, 0.6667, 0.4886], ["Ga", 0.8333, 0.1667, 0.4886], ["N", 0.1667, 0.6667, 0.4749], ["N", 0.3333, 1.0, 0.4749], ["N", 0.1667, 0.1667, 0.4749], ["N", 0.3333, 0.5, 0.4749], ["N", 0.5, 0.8333, 0.4749], ["N", 0.5, 0.3333, 0.4749], ["N", 0.6667, 0.6667, 0.4749], ["N", 0.8333, 1.0, 0.4749], ["N", 0.6667, 0.1667, 0.4749], ["N", 0.8333, 0.5, 0.4749], ["N", 0.0, 0.8333, 0.4749], ["N", 1.0, 0.3333, 0.4749], ["Ga", 0.1667, 0.6667, 0.4331], ["Ga", 0.3333, 1.0, 0.4331], ["Ga", 0.1667, 0.1667, 0.4331], ["Ga", 0.3333, 0.5, 0.4331], ["Ga", 0.5, 0.8333, 0.4331], ["Ga", 0.5, 0.3333, 0.4331], ["Ga", 0.6667, 0.6667, 0.4331], ["Ga", 0.8333, 1.0, 0.4331], ["Ga", 0.6667, 0.1667, 0.4331], ["Ga", 0.8333, 0.5, 0.4331], ["Ga", 0.0, 0.8333, 0.4331], ["Ga", 1.0, 0.3333, 0.4331], ["N", 0.0, 0.5, 0.4194], ["N", 0.1667, 0.8333, 0.4194], ["N", 0.0, 0.0, 0.4194], ["N", 0.1667, 0.3333, 0.4194], ["N", 0.3333, 0.6667, 0.4194], ["N", 0.3333, 0.1667, 0.4194], ["N", 0.5, 0.5, 0.4194], ["N", 0.6667, 0.8333, 0.4194], ["N", 0.5, 0.0, 0.4194], ["N", 0.6667, 0.3333, 0.4194], ["N", 0.8333, 0.6667, 0.4194], ["N", 0.8333, 0.1667, 0.4194], ["Ga", 0.0, 0.5, 0.3776], ["Ga", 0.1667, 0.8333, 0.3776], ["Ga", 0.0, 0.0, 0.3776], ["Ga", 0.1667, 0.3333, 0.3776], ["Ga", 0.3333, 0.6667, 0.3776], ["Ga", 0.3333, 0.1667, 0.3776], ["Ga", 0.5, 0.5, 0.3776], ["Ga", 0.6667, 0.8333, 0.3776], ["Ga", 0.5, 0.0, 0.3776], ["Ga", 0.6667, 0.3333, 0.3776], ["Ga", 0.8333, 0.6667, 0.3776], ["Ga", 0.8333, 0.1667, 0.3776], ["N", 0.1667, 0.6667, 0.3639], ["N", 0.3333, 1.0, 0.3639], ["N", 0.1667, 0.1667, 0.3639], ["N", 0.3333, 0.5, 0.3639], ["N", 0.5, 0.8333, 0.3639], ["N", 0.5, 0.3333, 0.3639], ["N", 0.6667, 0.6667, 0.3639], ["N", 0.8333, 1.0, 0.3639], ["N", 0.6667, 0.1667, 0.3639], ["N", 0.8333, 0.5, 0.3639], ["N", 0.0, 0.8333, 0.3639], ["N", 1.0, 0.3333, 0.3639], ["H", 0.3333, 1.0, 0.3421], ["H", 0.1667, 0.1667, 0.3421], ["H", 0.3333, 0.5, 0.3421], ["H", 0.5, 0.8333, 0.3421], ["H", 0.6667, 0.6667, 0.3421], ["H", 0.6667, 0.1667, 0.3421], ["H", 0.8333, 0.5, 0.3421], ["H", 0.0, 0.8333, 0.3421], ["H", 1.0, 0.3333, 0.3421], ["Ga", 0.0056, 0.5059, 0.0], ["Ga", 0.1652, 0.8334, 0.9994], ["Ga", 0.0034, 0.0053, 0.0009], ["Ga", 0.1713, 0.339, 0.0003], ["Ga", 0.3369, 0.6698, 0.0001], ["Ga", 0.3354, 0.1672, 0.0012], ["Ga", 0.507, 0.5043, 0.0008], ["Ga", 0.6684, 0.8375, 0.0015], ["Ga", 0.5044, 0.0039, 0.0002], ["Ga", 0.6698, 0.337, 0.9979], ["Ga", 0.8362, 0.6686, 0.0001], ["Ga", 0.8332, 0.1699, 0.9982], ["N", 0.1698, 0.6709, 0.0139], ["N", 0.3338, 0.9988, 0.0133], ["N", 0.1692, 0.1713, 0.0142], ["N", 0.3393, 0.5051, 0.0141], ["N", 0.5017, 0.8361, 0.0143], ["N", 0.5035, 0.3342, 0.0138], ["N", 0.6711, 0.6715, 0.0141], ["N", 0.8366, 0.0064, 0.0137], ["N", 0.6686, 0.1712, 0.0134], ["N", 0.8368, 0.5027, 0.0134], ["N", 0.0021, 0.8361, 0.0138], ["N", 0.0014, 0.3353, 0.0128], ["Ga", 0.167, 0.6673, 0.0554], ["Ga", 0.3332, 0.9993, 0.0552], ["Ga", 0.167, 0.1674, 0.0556], ["Ga", 0.3343, 0.5008, 0.0555], ["Ga", 0.5, 0.8335, 0.0556], ["Ga", 0.5012, 0.3335, 0.0553], ["Ga", 0.6674, 0.6672, 0.0556], ["Ga", 0.834, 0.0016, 0.0553], ["Ga", 0.6673, 0.1678, 0.055], ["Ga", 0.8335, 0.4999, 0.0551], ["Ga", 0.0004, 0.8334, 0.0554], ["Ga", 0.9998, 0.3332, 0.0549], ["N", 0.0, 0.5, 0.0692], ["N", 0.1667, 0.8333, 0.0692], ["N", 0.0, 0.0, 0.0692], ["N", 0.1667, 0.3333, 0.0692], ["N", 0.3333, 0.6667, 0.0692], ["N", 0.3333, 0.1667, 0.0692], ["N", 0.5, 0.5, 0.0692], ["N", 0.6667, 0.8333, 0.0692], ["N", 0.5, 0.0, 0.0692], ["N", 0.6667, 0.3333, 0.0692], ["N", 0.8333, 0.6667, 0.0692], ["N", 0.8333, 0.1667, 0.0692], ["Ga", 0.0, 0.5, 0.111], ["Ga", 0.1667, 0.8333, 0.111], ["Ga", 0.0, 0.0, 0.111], ["Ga", 0.1667, 0.3333, 0.111], ["Ga", 0.3333, 0.6667, 0.111], ["Ga", 0.3333, 0.1667, 0.111], ["Ga", 0.5, 0.5, 0.111], ["Ga", 0.6667, 0.8333, 0.111], ["Ga", 0.5, 0.0, 0.111], ["Ga", 0.6667, 0.3333, 0.111], ["Ga", 0.8333, 0.6667, 0.111], ["Ga", 0.8333, 0.1667, 0.111], ["N", 0.1667, 0.6667, 0.1247], ["N", 0.3333, 1.0, 0.1247], ["N", 0.1667, 0.1667, 0.1247], ["N", 0.3333, 0.5, 0.1247], ["N", 0.5, 0.8333, 0.1247], ["N", 0.5, 0.3333, 0.1247], ["N", 0.6667, 0.6667, 0.1247], ["N", 0.8333, 1.0, 0.1247], ["N", 0.6667, 0.1667, 0.1247], ["N", 0.8333, 0.5, 0.1247], ["N", 0.0, 0.8333, 0.1247], ["N", 1.0, 0.3333, 0.1247], ["Ga", 0.1667, 0.6667, 0.1665], ["Ga", 0.3333, 1.0, 0.1665], ["Ga", 0.1667, 0.1667, 0.1665], ["Ga", 0.3333, 0.5, 0.1665], ["Ga", 0.5, 0.8333, 0.1665], ["Ga", 0.5, 0.3333, 0.1665], ["Ga", 0.6667, 0.6667, 0.1665], ["Ga", 0.8333, 1.0, 0.1665], ["Ga", 0.6667, 0.1667, 0.1665], ["Ga", 0.8333, 0.5, 0.1665], ["Ga", 0.0, 0.8333, 0.1665], ["Ga", 1.0, 0.3333, 0.1665], ["N", 0.0, 0.5, 0.1802], ["N", 0.1667, 0.8333, 0.1802], ["N", 0.0, 0.0, 0.1802], ["N", 0.1667, 0.3333, 0.1802], ["N", 0.3333, 0.6667, 0.1802], ["N", 0.3333, 0.1667, 0.1802], ["N", 0.5, 0.5, 0.1802], ["N", 0.6667, 0.8333, 0.1802], ["N", 0.5, 0.0, 0.1802], ["N", 0.6667, 0.3333, 0.1802], ["N", 0.8333, 0.6667, 0.1802], ["N", 0.8333, 0.1667, 0.1802], ["Ga", 0.0, 0.5, 0.222], ["Ga", 0.1667, 0.8333, 0.222], ["Ga", 0.0, 0.0, 0.222], ["Ga", 0.1667, 0.3333, 0.222], ["Ga", 0.3333, 0.6667, 0.222], ["Ga", 0.3333, 0.1667, 0.222], ["Ga", 0.5, 0.5, 0.222], ["Ga", 0.6667, 0.8333, 0.222], ["Ga", 0.5, 0.0, 0.222], ["Ga", 0.6667, 0.3333, 0.222], ["Ga", 0.8333, 0.6667, 0.222], ["Ga", 0.8333, 0.1667, 0.222], ["N", 0.1667, 0.6667, 0.2357], ["N", 0.3333, 1.0, 0.2357], ["N", 0.1667, 0.1667, 0.2357], ["N", 0.3333, 0.5, 0.2357], ["N", 0.5, 0.8333, 0.2357], ["N", 0.5, 0.3333, 0.2357], ["N", 0.6667, 0.6667, 0.2357], ["N", 0.8333, 1.0, 0.2357], ["N", 0.6667, 0.1667, 0.2357], ["N", 0.8333, 0.5, 0.2357], ["N", 0.0, 0.8333, 0.2357], ["N", 1.0, 0.3333, 0.2357], ["H", 0.3333, 1.0, 0.2575], ["H", 0.1667, 0.1667, 0.2575], ["H", 0.3333, 0.5, 0.2575], ["H", 0.5, 0.8333, 0.2575], ["H", 0.6667, 0.6667, 0.2575], ["H", 0.6667, 0.1667, 0.2575], ["H", 0.8333, 0.5, 0.2575], ["H", 0.0, 0.8333, 0.2575], ["H", 1.0, 0.3333, 0.2575], ["Sc", 0.7882, 0.6989, 0.7704], ["Sc", 0.1603, 0.1503, 0.8412], ["O", 0.3904, 0.3624, 0.7499], ["O", 0.8941, 0.4535, 0.6932], ["Ga", 0.2656, 0.3604, 0.7768], ["Sc", 0.8705, 0.8587, 0.8808], ["O", 0.2745, 0.7963, 0.7378], ["O", 0.6831, 0.8575, 0.9621], ["O", 0.82, 0.6652, 0.6385], ["O", 0.6607, 0.8296, 0.6377], ["Sc", 0.1599, 0.0114, 0.9371], ["O", 0.302, 0.9608, 0.688], ["O", 0.8365, 0.6752, 0.9605], ["O", 0.3072, 0.3163, 0.8119], ["O", 0.1493, 0.3861, 0.7009], ["O", 0.1832, 0.6937, 0.9113], ["Sc", 0.7472, 0.4184, 0.7237], ["O", 0.668, 0.7042, 0.8024], ["O", 0.2416, 0.8685, 0.8453], ["Sc", 0.1757, 0.0079, 0.6629], ["O", 0.4548, 0.8242, 0.7956], ["O", 0.9043, 0.6427, 0.7944], ["O", 0.8257, 0.1403, 0.6354], ["O", 0.5028, 0.6926, 0.7437], ["Sc", 0.8697, 0.3677, 0.9382], ["Sc", 0.3367, 0.838, 0.6584], ["O", 0.8149, 0.2608, 0.8006], ["Sc", 0.6583, 0.6637, 0.6595], ["Sc", 0.6189, 0.8516, 0.8206], ["Sc", 0.3127, 0.508, 0.8337], ["Sc", 0.3916, 0.9536, 0.8134], ["O", 0.6972, 0.6927, 0.9097], ["O", 0.7988, 0.0161, 0.8058], ["Sc", 0.7974, 0.4304, 0.7988], ["O", 0.271, 0.5214, 0.7896], ["Ga", 0.0203, 0.6916, 0.9287], ["O", 0.2743, 0.0765, 0.7408], ["Sc", 0.1523, 0.8828, 0.7528], ["O", 0.6985, 0.3613, 0.9589], ["O", 0.2349, 0.1929, 0.9108], ["O", 0.5471, 0.2945, 0.7137], ["O", 0.1806, 0.8551, 0.6391], ["O", 0.8643, 0.5287, 0.9164], ["Sc", 0.3541, 0.3429, 0.9443], ["Sc", 0.675, 0.9876, 0.6599], ["O", 0.0204, 0.3541, 0.9152], ["O", 0.3293, 0.9847, 0.908], ["O", 0.1088, 0.2162, 0.7602], ["O", 0.5776, 0.0094, 0.8354], ["Ga", 0.9677, 0.3421, 0.7042], ["O", 0.4895, 0.8486, 0.9081], ["O", 0.8534, 0.2074, 0.8639], ["O", 0.0164, 0.0235, 0.6401], ["O", 0.5404, 0.0674, 0.7449], ["O", 0.4863, 0.4872, 0.6401], ["Sc", 0.2978, 0.4723, 0.6675], ["Ga", 0.4073, 0.9556, 0.7182], ["O", 0.7125, 0.5766, 0.7377], ["Sc", 0.8357, 0.5007, 0.6562], ["O", 0.4826, 0.5043, 0.8526], ["O", 0.0108, 0.0493, 0.8678], ["O", 0.5272, 0.4923, 0.9619], ["Sc", 0.4727, 0.2094, 0.7551], ["Sc", 0.1913, 0.5116, 0.9348], ["Sc", 0.6836, 0.509, 0.9339], ["O", 0.6771, 0.7923, 0.858], ["O", 0.9978, 0.8433, 0.914], ["Sc", 0.3517, 0.7007, 0.7649], ["O", 0.6666, 0.5106, 0.6831], ["Sc", 0.5014, 0.3225, 0.6648], ["O", 0.9584, 0.8746, 0.7575], ["Ga", 0.9907, 0.1703, 0.6528], ["Ga", 0.5601, 0.7784, 0.7099], ["O", 0.6586, 0.334, 0.6395], ["Sc", 0.9714, 0.1871, 0.8904], ["Sc", 0.5295, 0.7026, 0.891], ["O", 0.5088, 0.9802, 0.6385], ["O", 0.8272, 0.9911, 0.9114], ["Sc", 0.3469, 0.8468, 0.9404], ["O", 0.0676, 0.0521, 0.6992], ["O", 0.5112, 0.9938, 0.9607], ["O", 0.1868, 0.3401, 0.8587], ["O", 0.162, 0.8355, 0.9581], ["O", 0.3344, 0.1634, 0.6412], ["O", 0.0061, 0.9956, 0.9616], ["O", 0.3192, 0.6547, 0.6429], ["Sc", 0.0592, 0.8177, 0.8213], ["O", 0.6788, 0.3479, 0.7657], ["O", 0.3191, 0.1615, 0.962], ["Sc", 0.4712, 0.2985, 0.8258], ["O", 0.8874, 0.1527, 0.687], ["O", 0.4457, 0.1494, 0.7992], ["O", 0.5046, 0.8949, 0.6929], ["O", 0.2045, 0.8517, 0.7899], ["O", 0.4871, 0.6151, 0.6887], ["O", 0.825, 0.032, 0.7458], ["Sc", 0.3535, 0.3761, 0.8839], ["Sc", 0.9594, 0.0365, 0.779], ["O", 0.0705, 0.0032, 0.811], ["O", 0.8112, 0.1736, 0.9584], ["Sc", 0.6987, 0.6282, 0.8385], ["O", 0.5056, 0.3472, 0.9091], ["O", 0.3626, 0.5131, 0.9117], ["O", 0.3259, 0.6791, 0.961], ["O", 0.1497, 0.3257, 0.6398], ["O", 0.3542, 0.1946, 0.8598], ["O", 0.3727, 0.6825, 0.8577], ["Sc", 0.3136, 0.8096, 0.8787], ["Ga", 0.8892, 0.0106, 0.7109], ["O", 0.8611, 0.3085, 0.7368], ["Sc", 0.2148, 0.2198, 0.7217], ["Sc", 0.5223, 0.4884, 0.7178], ["Sc", 0.8325, 0.8384, 0.9414], ["O", 0.6726, 0.4338, 0.8282], ["O", 0.8991, 0.7441, 0.8506], ["Sc", 0.7432, 0.1536, 0.7612], ["Sc", 0.6743, 0.9964, 0.9376], ["Ga", 0.3887, 0.1617, 0.8982], ["O", 0.3528, 0.3368, 0.69], ["Ga", 0.768, 0.1393, 0.831], ["O", 0.7378, 0.8612, 0.6928], ["O", 0.0268, 0.517, 0.9603], ["O", 0.9877, 0.5005, 0.6372], ["O", 0.2047, 0.3697, 0.9615]]}, "structure_after_r2scan": {"lattice_angstrom": [[9.567, 5.524, 0.0], [-9.567, 5.524, 0.0], [0.0, 0.0, 46.794]], "sites_fractional": [["Ga", 0.9994, 0.4984, 0.5994], ["Ga", 0.1651, 0.8323, 0.5994], ["Ga", 0.9994, 0.0009, 0.5999], ["Ga", 0.1659, 0.3332, 0.5994], ["Ga", 0.331, 0.6644, 0.6017], ["Ga", 0.3326, 0.1656, 0.6009], ["Ga", 0.4966, 0.4958, 0.5998], ["Ga", 0.664, 0.8312, 0.5978], ["Ga", 0.4996, 0.9982, 0.5989], ["Ga", 0.6645, 0.3317, 0.5999], ["Ga", 0.8324, 0.6669, 0.5988], ["Ga", 0.8312, 0.1649, 0.5974], ["N", 0.1673, 0.667, 0.5863], ["N", 0.3335, 0.0004, 0.5862], ["N", 0.1674, 0.1668, 0.5862], ["N", 0.332, 0.5, 0.5866], ["N", 0.496, 0.8296, 0.5856], ["N", 0.4973, 0.3306, 0.5862], ["N", 0.663, 0.6632, 0.5857], ["N", 0.8329, 0.9972, 0.5851], ["N", 0.6647, 0.1659, 0.5858], ["N", 0.8305, 0.4988, 0.5855], ["N", 0.9997, 0.8348, 0.5863], ["N", 0.9994, 0.3312, 0.5854], ["Ga", 0.1673, 0.6669, 0.5446], ["Ga", 0.3335, 0.0005, 0.5444], ["Ga", 0.1672, 0.1669, 0.5445], ["Ga", 0.3333, 0.5006, 0.5446], ["Ga", 0.4987, 0.8323, 0.5442], ["Ga", 0.4995, 0.3328, 0.5444], ["Ga", 0.6661, 0.6658, 0.5441], ["Ga", 0.8338, 0.9994, 0.5437], ["Ga", 0.6661, 0.1669, 0.544], ["Ga", 0.8329, 0.4997, 0.5442], ["Ga", 0.0001, 0.8338, 0.5443], ["Ga", 0.0004, 0.3335, 0.5439], ["N", 0.0, 0.5, 0.5304], ["N", 0.1667, 0.8333, 0.5304], ["N", 0.0, 0.0, 0.5304], ["N", 0.1667, 0.3333, 0.5304], ["N", 0.3333, 0.6667, 0.5304], ["N", 0.3333, 0.1667, 0.5304], ["N", 0.5, 0.5, 0.5304], ["N", 0.6667, 0.8333, 0.5304], ["N", 0.5, 0.0, 0.5304], ["N", 0.6667, 0.3333, 0.5304], ["N", 0.8333, 0.6667, 0.5304], ["N", 0.8333, 0.1667, 0.5304], ["Ga", 0.0, 0.5, 0.4886], ["Ga", 0.1667, 0.8333, 0.4886], ["Ga", 0.0, 0.0, 0.4886], ["Ga", 0.1667, 0.3333, 0.4886], ["Ga", 0.3333, 0.6667, 0.4886], ["Ga", 0.3333, 0.1667, 0.4886], ["Ga", 0.5, 0.5, 0.4886], ["Ga", 0.6667, 0.8333, 0.4886], ["Ga", 0.5, 0.0, 0.4886], ["Ga", 0.6667, 0.3333, 0.4886], ["Ga", 0.8333, 0.6667, 0.4886], ["Ga", 0.8333, 0.1667, 0.4886], ["N", 0.1667, 0.6667, 0.4749], ["N", 0.3333, 1.0, 0.4749], ["N", 0.1667, 0.1667, 0.4749], ["N", 0.3333, 0.5, 0.4749], ["N", 0.5, 0.8333, 0.4749], ["N", 0.5, 0.3333, 0.4749], ["N", 0.6667, 0.6667, 0.4749], ["N", 0.8333, 1.0, 0.4749], ["N", 0.6667, 0.1667, 0.4749], ["N", 0.8333, 0.5, 0.4749], ["N", 0.0, 0.8333, 0.4749], ["N", 1.0, 0.3333, 0.4749], ["Ga", 0.1667, 0.6667, 0.4331], ["Ga", 0.3333, 1.0, 0.4331], ["Ga", 0.1667, 0.1667, 0.4331], ["Ga", 0.3333, 0.5, 0.4331], ["Ga", 0.5, 0.8333, 0.4331], ["Ga", 0.5, 0.3333, 0.4331], ["Ga", 0.6667, 0.6667, 0.4331], ["Ga", 0.8333, 1.0, 0.4331], ["Ga", 0.6667, 0.1667, 0.4331], ["Ga", 0.8333, 0.5, 0.4331], ["Ga", 0.0, 0.8333, 0.4331], ["Ga", 1.0, 0.3333, 0.4331], ["N", 0.0, 0.5, 0.4194], ["N", 0.1667, 0.8333, 0.4194], ["N", 0.0, 0.0, 0.4194], ["N", 0.1667, 0.3333, 0.4194], ["N", 0.3333, 0.6667, 0.4194], ["N", 0.3333, 0.1667, 0.4194], ["N", 0.5, 0.5, 0.4194], ["N", 0.6667, 0.8333, 0.4194], ["N", 0.5, 0.0, 0.4194], ["N", 0.6667, 0.3333, 0.4194], ["N", 0.8333, 0.6667, 0.4194], ["N", 0.8333, 0.1667, 0.4194], ["Ga", 0.0, 0.5, 0.3776], ["Ga", 0.1667, 0.8333, 0.3776], ["Ga", 0.0, 0.0, 0.3776], ["Ga", 0.1667, 0.3333, 0.3776], ["Ga", 0.3333, 0.6667, 0.3776], ["Ga", 0.3333, 0.1667, 0.3776], ["Ga", 0.5, 0.5, 0.3776], ["Ga", 0.6667, 0.8333, 0.3776], ["Ga", 0.5, 0.0, 0.3776], ["Ga", 0.6667, 0.3333, 0.3776], ["Ga", 0.8333, 0.6667, 0.3776], ["Ga", 0.8333, 0.1667, 0.3776], ["N", 0.1667, 0.6667, 0.3639], ["N", 0.3333, 1.0, 0.3639], ["N", 0.1667, 0.1667, 0.3639], ["N", 0.3333, 0.5, 0.3639], ["N", 0.5, 0.8333, 0.3639], ["N", 0.5, 0.3333, 0.3639], ["N", 0.6667, 0.6667, 0.3639], ["N", 0.8333, 1.0, 0.3639], ["N", 0.6667, 0.1667, 0.3639], ["N", 0.8333, 0.5, 0.3639], ["N", 0.0, 0.8333, 0.3639], ["N", 1.0, 0.3333, 0.3639], ["H", 0.3333, 1.0, 0.3421], ["H", 0.1667, 0.1667, 0.3421], ["H", 0.3333, 0.5, 0.3421], ["H", 0.5, 0.8333, 0.3421], ["H", 0.6667, 0.6667, 0.3421], ["H", 0.6667, 0.1667, 0.3421], ["H", 0.8333, 0.5, 0.3421], ["H", 0.0, 0.8333, 0.3421], ["H", 1.0, 0.3333, 0.3421], ["Ga", 0.0042, 0.504, 0.0], ["Ga", 0.1643, 0.8319, 0.9998], ["Ga", 0.0018, 0.003, 0.0009], ["Ga", 0.1701, 0.3371, 0.0004], ["Ga", 0.3354, 0.6676, 0.0002], ["Ga", 0.3338, 0.1649, 0.0013], ["Ga", 0.5059, 0.5022, 0.0006], ["Ga", 0.6671, 0.8353, 0.0016], ["Ga", 0.5033, 0.0017, 0.0002], ["Ga", 0.6685, 0.3348, 0.9981], ["Ga", 0.8357, 0.6665, 0.0001], ["Ga", 0.8317, 0.1676, 0.9981], ["N", 0.1685, 0.6689, 0.014], ["N", 0.3333, 0.9972, 0.0133], ["N", 0.1679, 0.1693, 0.0142], ["N", 0.3387, 0.5033, 0.014], ["N", 0.5008, 0.8341, 0.0142], ["N", 0.5023, 0.3322, 0.0137], ["N", 0.6705, 0.6694, 0.0139], ["N", 0.8353, 0.0045, 0.0136], ["N", 0.6676, 0.1692, 0.0133], ["N", 0.8357, 0.5007, 0.0134], ["N", 0.001, 0.8343, 0.0139], ["N", 0.0002, 0.3337, 0.0126], ["Ga", 0.1668, 0.667, 0.0555], ["Ga", 0.3333, 0.9992, 0.0553], ["Ga", 0.1667, 0.1672, 0.0556], ["Ga", 0.3343, 0.5007, 0.0555], ["Ga", 0.4997, 0.8333, 0.0556], ["Ga", 0.501, 0.3332, 0.0553], ["Ga", 0.6673, 0.6669, 0.0556], ["Ga", 0.8339, 0.0015, 0.0553], ["Ga", 0.667, 0.1675, 0.055], ["Ga", 0.8334, 0.4998, 0.0551], ["Ga", 0.0001, 0.8332, 0.0555], ["Ga", 0.9995, 0.3329, 0.0549], ["N", 0.0, 0.5, 0.0692], ["N", 0.1667, 0.8333, 0.0692], ["N", 0.0, 0.0, 0.0692], ["N", 0.1667, 0.3333, 0.0692], ["N", 0.3333, 0.6667, 0.0692], ["N", 0.3333, 0.1667, 0.0692], ["N", 0.5, 0.5, 0.0692], ["N", 0.6667, 0.8333, 0.0692], ["N", 0.5, 0.0, 0.0692], ["N", 0.6667, 0.3333, 0.0692], ["N", 0.8333, 0.6667, 0.0692], ["N", 0.8333, 0.1667, 0.0692], ["Ga", 0.0, 0.5, 0.111], ["Ga", 0.1667, 0.8333, 0.111], ["Ga", 0.0, 0.0, 0.111], ["Ga", 0.1667, 0.3333, 0.111], ["Ga", 0.3333, 0.6667, 0.111], ["Ga", 0.3333, 0.1667, 0.111], ["Ga", 0.5, 0.5, 0.111], ["Ga", 0.6667, 0.8333, 0.111], ["Ga", 0.5, 0.0, 0.111], ["Ga", 0.6667, 0.3333, 0.111], ["Ga", 0.8333, 0.6667, 0.111], ["Ga", 0.8333, 0.1667, 0.111], ["N", 0.1667, 0.6667, 0.1247], ["N", 0.3333, 1.0, 0.1247], ["N", 0.1667, 0.1667, 0.1247], ["N", 0.3333, 0.5, 0.1247], ["N", 0.5, 0.8333, 0.1247], ["N", 0.5, 0.3333, 0.1247], ["N", 0.6667, 0.6667, 0.1247], ["N", 0.8333, 1.0, 0.1247], ["N", 0.6667, 0.1667, 0.1247], ["N", 0.8333, 0.5, 0.1247], ["N", 0.0, 0.8333, 0.1247], ["N", 1.0, 0.3333, 0.1247], ["Ga", 0.1667, 0.6667, 0.1665], ["Ga", 0.3333, 1.0, 0.1665], ["Ga", 0.1667, 0.1667, 0.1665], ["Ga", 0.3333, 0.5, 0.1665], ["Ga", 0.5, 0.8333, 0.1665], ["Ga", 0.5, 0.3333, 0.1665], ["Ga", 0.6667, 0.6667, 0.1665], ["Ga", 0.8333, 1.0, 0.1665], ["Ga", 0.6667, 0.1667, 0.1665], ["Ga", 0.8333, 0.5, 0.1665], ["Ga", 0.0, 0.8333, 0.1665], ["Ga", 1.0, 0.3333, 0.1665], ["N", 0.0, 0.5, 0.1802], ["N", 0.1667, 0.8333, 0.1802], ["N", 0.0, 0.0, 0.1802], ["N", 0.1667, 0.3333, 0.1802], ["N", 0.3333, 0.6667, 0.1802], ["N", 0.3333, 0.1667, 0.1802], ["N", 0.5, 0.5, 0.1802], ["N", 0.6667, 0.8333, 0.1802], ["N", 0.5, 0.0, 0.1802], ["N", 0.6667, 0.3333, 0.1802], ["N", 0.8333, 0.6667, 0.1802], ["N", 0.8333, 0.1667, 0.1802], ["Ga", 0.0, 0.5, 0.222], ["Ga", 0.1667, 0.8333, 0.222], ["Ga", 0.0, 0.0, 0.222], ["Ga", 0.1667, 0.3333, 0.222], ["Ga", 0.3333, 0.6667, 0.222], ["Ga", 0.3333, 0.1667, 0.222], ["Ga", 0.5, 0.5, 0.222], ["Ga", 0.6667, 0.8333, 0.222], ["Ga", 0.5, 0.0, 0.222], ["Ga", 0.6667, 0.3333, 0.222], ["Ga", 0.8333, 0.6667, 0.222], ["Ga", 0.8333, 0.1667, 0.222], ["N", 0.1667, 0.6667, 0.2357], ["N", 0.3333, 1.0, 0.2357], ["N", 0.1667, 0.1667, 0.2357], ["N", 0.3333, 0.5, 0.2357], ["N", 0.5, 0.8333, 0.2357], ["N", 0.5, 0.3333, 0.2357], ["N", 0.6667, 0.6667, 0.2357], ["N", 0.8333, 1.0, 0.2357], ["N", 0.6667, 0.1667, 0.2357], ["N", 0.8333, 0.5, 0.2357], ["N", 0.0, 0.8333, 0.2357], ["N", 1.0, 0.3333, 0.2357], ["H", 0.3333, 1.0, 0.2575], ["H", 0.1667, 0.1667, 0.2575], ["H", 0.3333, 0.5, 0.2575], ["H", 0.5, 0.8333, 0.2575], ["H", 0.6667, 0.6667, 0.2575], ["H", 0.6667, 0.1667, 0.2575], ["H", 0.8333, 0.5, 0.2575], ["H", 0.0, 0.8333, 0.2575], ["H", 1.0, 0.3333, 0.2575], ["Sc", 0.7926, 0.6946, 0.7706], ["Sc", 0.156, 0.1407, 0.8415], ["O", 0.4005, 0.3549, 0.7515], ["O", 0.8996, 0.4726, 0.6936], ["Ga", 0.2687, 0.3533, 0.7762], ["Sc", 0.8652, 0.8493, 0.8808], ["O", 0.2808, 0.7935, 0.7379], ["O", 0.6791, 0.8508, 0.9621], ["O", 0.8217, 0.6652, 0.6382], ["O", 0.66, 0.8263, 0.6374], ["Sc", 0.1548, 0.0035, 0.9373], ["O", 0.3026, 0.9648, 0.6881], ["O", 0.8372, 0.6691, 0.9602], ["O", 0.2998, 0.3056, 0.812], ["O", 0.1728, 0.4578, 0.6989], ["O", 0.1756, 0.6854, 0.9122], ["Sc", 0.7463, 0.418, 0.7227], ["O", 0.6723, 0.7004, 0.8022], ["O", 0.2416, 0.8616, 0.8456], ["Sc", 0.1748, 0.0064, 0.6622], ["O", 0.452, 0.8097, 0.7965], ["O", 0.911, 0.637, 0.7935], ["O", 0.8266, 0.1387, 0.6366], ["O", 0.5084, 0.689, 0.7431], ["Sc", 0.8651, 0.3613, 0.9381], ["Sc", 0.3362, 0.8381, 0.659], ["O", 0.8275, 0.2617, 0.8005], ["Sc", 0.6574, 0.6607, 0.6588], ["Sc", 0.6252, 0.8487, 0.8196], ["Sc", 0.3061, 0.4987, 0.8336], ["Sc", 0.3936, 0.9457, 0.8136], ["O", 0.6923, 0.6846, 0.9096], ["O", 0.8095, 0.0127, 0.8065], ["Sc", 0.8017, 0.4269, 0.7989], ["O", 0.27, 0.5121, 0.7888], ["Ga", 0.0112, 0.6819, 0.9306], ["O", 0.2886, 0.0604, 0.7416], ["Sc", 0.1528, 0.8669, 0.7536], ["O", 0.6949, 0.3556, 0.9591], ["O", 0.2296, 0.1858, 0.9108], ["O", 0.5443, 0.2886, 0.7138], ["O", 0.1805, 0.8543, 0.639], ["O", 0.8583, 0.5203, 0.9162], ["Sc", 0.3495, 0.3366, 0.9444], ["Sc", 0.6711, 0.9821, 0.6593], ["O", 0.0161, 0.3466, 0.9155], ["O", 0.3229, 0.9771, 0.9084], ["O", 0.1208, 0.2051, 0.7582], ["O", 0.5839, 0.0064, 0.8338], ["Ga", 0.9874, 0.3723, 0.7034], ["O", 0.4824, 0.8405, 0.9082], ["O", 0.8501, 0.2003, 0.8642], ["O", 0.0189, 0.028, 0.6401], ["O", 0.5499, 0.0653, 0.7447], ["O", 0.4898, 0.4887, 0.6398], ["Sc", 0.3017, 0.4863, 0.6675], ["Ga", 0.4073, 0.9594, 0.7187], ["O", 0.7107, 0.5706, 0.7385], ["Sc", 0.8356, 0.5019, 0.6558], ["O", 0.4757, 0.4934, 0.8519], ["O", 0.007, 0.0403, 0.8683], ["O", 0.5238, 0.487, 0.9617], ["Sc", 0.4847, 0.2065, 0.7566], ["Sc", 0.1869, 0.5055, 0.9348], ["Sc", 0.6781, 0.5009, 0.9337], ["O", 0.6699, 0.7824, 0.8579], ["O", 0.9923, 0.8352, 0.9143], ["Sc", 0.3545, 0.6933, 0.7643], ["O", 0.6641, 0.509, 0.6836], ["Sc", 0.4985, 0.3234, 0.665], ["O", 0.9633, 0.8692, 0.7577], ["Ga", 0.998, 0.1785, 0.6525], ["Ga", 0.5656, 0.7852, 0.7099], ["O", 0.6565, 0.336, 0.6395], ["Sc", 0.968, 0.1788, 0.8908], ["Sc", 0.5225, 0.6946, 0.8913], ["O", 0.5071, 0.9787, 0.6384], ["O", 0.8216, 0.9824, 0.9115], ["Sc", 0.3415, 0.8404, 0.9407], ["O", 0.0745, 0.0471, 0.7002], ["O", 0.5072, 0.987, 0.9608], ["O", 0.1816, 0.3307, 0.8589], ["O", 0.159, 0.8313, 0.9587], ["O", 0.3342, 0.1652, 0.6411], ["O", 0.0008, 0.9885, 0.9616], ["O", 0.3243, 0.6608, 0.642], ["Sc", 0.0596, 0.8095, 0.8217], ["O", 0.6889, 0.3404, 0.7651], ["O", 0.3133, 0.1553, 0.9621], ["Sc", 0.4671, 0.2928, 0.826], ["O", 0.9275, 0.1845, 0.6885], ["O", 0.4481, 0.1445, 0.7999], ["O", 0.5005, 0.8934, 0.6927], ["O", 0.206, 0.8413, 0.7907], ["O", 0.498, 0.6235, 0.6884], ["O", 0.8361, 0.04, 0.7461], ["Sc", 0.3477, 0.3685, 0.8839], ["Sc", 0.9651, 0.0314, 0.7784], ["O", 0.0723, 0.9947, 0.8112], ["O", 0.8069, 0.1673, 0.9584], ["Sc", 0.693, 0.6201, 0.8386], ["O", 0.5, 0.3388, 0.9091], ["O", 0.3582, 0.5051, 0.9119], ["O", 0.3209, 0.6729, 0.9611], ["O", 0.1572, 0.3321, 0.6396], ["O", 0.3505, 0.1868, 0.8599], ["O", 0.3603, 0.6664, 0.8594], ["Sc", 0.3048, 0.7972, 0.8795], ["Ga", 0.9024, 0.0285, 0.7107], ["O", 0.8739, 0.319, 0.7354], ["Sc", 0.2359, 0.1964, 0.7231], ["Sc", 0.5215, 0.4914, 0.7183], ["Sc", 0.8278, 0.8316, 0.9412], ["O", 0.669, 0.4297, 0.8264], ["O", 0.8943, 0.736, 0.8501], ["Sc", 0.756, 0.1648, 0.7599], ["Sc", 0.6697, 0.9897, 0.9377], ["Ga", 0.3819, 0.1534, 0.8983], ["O", 0.3506, 0.3398, 0.6916], ["Ga", 0.7746, 0.1361, 0.8303], ["O", 0.7433, 0.8845, 0.6928], ["O", 0.0212, 0.5135, 0.9601], ["O", 0.9842, 0.4928, 0.6373], ["O", 0.2009, 0.3644, 0.9616]]}, "definitions": "The barrier for holes is the channel's valence edge less the insulator's, and that for electrons is the insulator's conduction edge less the channel's. By our own rule, the glass's valence edge passes over one filled level for every 20 anions, which in oxides usually puts it 0.2 to 0.7 eV under the highest, and with nitrogen can put it further. Its conduction edge passes over up to as many empty levels that are spread over fewer than ten atoms.", "run_times": ["r²SCAN and HSE06 on the channel's crystal (4 atoms): 11 s on 16 vCPUs (Intel Xeon).", "melt, quench and vibrations of the glass with PET-MAD, 6 runs (110 atoms): 1,062 to 2,281 s each on 4 vCPUs (AMD EPYC, Intel Xeon).", "r²SCAN relaxation of the glass in the DFT code, 6 runs (110 atoms): 134 to 514 s each on 16 vCPUs (AMD EPYC, Intel Xeon).", "levels of the glass in the DFT code, once with HSE06 and twice with dielectric-dependent PBE0, 6 runs (110 atoms): 284 to 524 s each on 16 vCPUs (AMD EPYC, Intel Xeon).", "melt and quench of the insulator on the channel with PET-MAD, 10 runs (292 atoms): 1,107 to 1,439 s each on 16 vCPUs (AMD EPYC).", "r²SCAN relaxation of the stack in the DFT code, 10 runs (382 atoms): 378 to 1,199 s each on 16 vCPUs (Intel Xeon)."]}